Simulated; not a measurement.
{"formula": "Li5TaO5", "space_group": "C2/c", "property": "quasiparticle band gap", "method": {"name": "G₀W₀ from r²SCAN, without phonons or spin–orbit coupling, but for the values that name the coupling", "program": "dft", "known_error": "In our tests on 47 oxides of early transition metals, G₀W₀ from r²SCAN was nearly always too wide: by 0.3 eV on average against ten band gaps, and by 1.2 against 37 edges of absorption. With Ti, V or Cr that is probably partly because our basis is incomplete."}, "notes": ["For the gap with spin–orbit coupling, each band edge is moved as the coupling moves it in r²SCAN.", "Excitons absorb light below this gap: by some tens of meV in a covalent semiconductor, by up to several tenths of an eV in an oxide, and by 1 to 4 eV where molecular ions or separate groups, such as NO₂⁻ or VO₄³⁻, hold them.", "The DFT code gives the quasiparticle levels, and our own scripts extrapolate them in plane waves and k-points and interpolate them onto a denser mesh of k-points.", "Coordinates of k are in the reciprocal axes of the conventional cell."], "caution": "The crystal's structure or ground state is in some doubt; see the notes after the results.", "structure": {"cell": {"a": 5.664, "b": 9.209, "c": 8.971, "beta": 104.5}, "sites": [["Li", "4e", 0, 0.1703, 0.25], ["Li", "8f", 0.1243, 0.3256, 0.0601], ["Li", "8f", 0.1583, 0.1148, 0.5415], ["Ta", "4e", 0, 0.5875, 0.25], ["O", "4e", 0, 0.3855, 0.25], ["O", "8f", 0.1586, 0.3312, 0.6061], ["O", "8f", 0.1871, 0.1127, 0.0883]], "relaxed_in": "r²SCAN", "starting_structure": "a calculated one from the Materials Project"}, "values": {"band_gap_eV": 6.39, "gap_type": "indirect, but nearly direct", "valence_top_at": "zone-boundary point k = (0, 1, 0.5)", "conduction_bottom_at": "Γ", "least_direct_gap_eV": 6.46, "least_direct_gap_at": "Γ", "numerical_error_eV": 0.11, "quasiparticle_weight_at_valence_top": 0.78, "quasiparticle_weight_at_conduction_bottom": 0.86, "gap_between_the_same_states_in_r²SCAN_eV": 4.43, "gap_between_the_same_states_with_bare_exchange_eV": 13.2, "band_gap_with_spin_orbit_eV": 6.39, "least_direct_gap_with_spin_orbit_eV": 6.46}, "ground_state": {"method": "r²SCAN", "program": "dft", "energy_above_hull_meV_per_atom": 42, "band_gap_eV": 4.42, "band_gap_with_spin_orbit_eV": 4.42, "magnetic_order": "none"}, "notes_on_the_results": {"notes": ["On 32 k-points, with the screening and the empty bands cut off at 100 eV, G₀W₀'s gap is an unconverged 5.71 eV. Extrapolating the mesh, from 12 and 32 points, changes that by −0.01 eV. Extrapolating the basis, by runs with harder PAW files and cutoffs of up to 260 eV on a coarser mesh, and by a remainder that is fitted to higher cutoffs in small cells, changes it by +0.69 eV. The numerical error is about ±0.11 eV, mostly from the basis.", "Spin–orbit coupling changes r²SCAN's gap by under 0.02 eV.", "The remaining notes are on the crystal's structure and ground state.", "Another structure of this formula, one from the Materials Project in space group C2/m, lies 38 meV per atom below the crystal."]}, "run_times": {"this_property": ["G₀W₀@r²SCAN quasiparticle energies with their ground state, 4 runs (22 atoms): from 9 s (3 k-points, 572 bands, 100 eV screening cutoff) to 37 s (3 k-points, 1,162 bands, 165 eV screening cutoff) on 4 vCPUs (AMD EPYC), summing to 91 s.", "G₀W₀@r²SCAN quasiparticle energies with their ground state, 2 runs (22 atoms): 27 s (3 k-points, 2,228 bands, 260 eV screening cutoff) and 28 s (32 k-points, 572 bands, 100 eV screening cutoff) on 16 vCPUs (AMD EPYC).", "r²SCAN single point with band energies, 2 runs (22 atoms, 45 k-points): 9 s (bands at 3 k-points) and 12 s (bands at 10 k-points) on 4 vCPUs (AMD EPYC).", "r²SCAN+SOC single point with band energies (22 atoms, 45 k-points, with a search for the band edges over many further k-points): 24 s on 16 vCPUs (AMD EPYC).", "Together these used 29 vCPU-minutes."]}}